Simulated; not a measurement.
{"formula": "FrIrGe", "space_group": "P4/nmm", "property": "relaxed structure and formation energy", "method": {"name": "r²SCAN+rVV10", "program": "our DFT code", "known_error": "On compounds with a large volume per atom in our tests, it missed measured formation enthalpies by 0.06 eV per atom and volumes by 1.7% on average."}, "notes": ["A learned potential took the relaxation's first steps, and DFT finished it. No distortion of lower symmetry was looked for, except any that an order of spins or orbitals brings, so the crystal may be unstable against one.", "The values with spin–orbit coupling rest on a further run, with no atom moved. All the others leave it out. In our tests on six compounds, our DFT code and VASP differed by 0.01 eV per atom on average in the coupling's effect on the formation energy.", "The hull is built from a list of measured and predicted phases of these elements, in the same method. Most of those were relaxed by a learned potential and then loosely by DFT, which in a few left the potential's cell as it was.", "The states at the Fermi level are averaged over about 0.1 eV.", "Nearly all the compounds of Fr from which the hull is built are copies of like elements' compounds, so a missing competing phase is likelier than usual.", "Francium has no stable isotope, so this crystal is radioactive."], "caution": "Some of these results are doubtful; see the notes after them.", "values": {"formation_energy_eV_per_atom": -0.291, "energy_above_hull_meV_per_atom": 0, "band_gap_eV": 0.0, "states_at_fermi_level_per_eV_per_atom": 0.19, "unenhanced_sommerfeld_coefficient_mJ_per_K2_per_mol_of_atoms": 0.46, "density_g_per_cm3": 9.66, "volume_Å3_per_atom": 27.96, "magnetic_order": "none", "formation_energy_with_spin_orbit_eV_per_atom": -0.278, "band_gap_with_spin_orbit_eV": 0.0, "states_at_fermi_level_with_spin_orbit_per_eV_per_atom": 0.22, "dimensions_of_bonding": 3, "is_polar": false, "nearest_neighbours_Å": {"Ir–Ge": 2.46, "Fr–Ge": 3.56}, "neighbours": {"Fr": "4 Ge at 3.56 Å, 4 Ir at 3.87 Å and 8 Fr (4 at 4.19 and 4 at 4.25 Å)", "Ir": "4 Ge at 2.46 Å, 4 Ir at 2.96 Å and 4 Fr at 3.87 Å", "Ge": "4 Ir at 2.46 Å and 4 Fr at 3.56 Å"}, "shortest_distances_of_other_pairs_Å": {"Ge–Ge": 3.92}, "lowest_mixture_of_other_formulas": [{"formula": "IrGe", "space_group": "Pnma", "share_of_atoms": 0.667, "formation_energy_eV_per_atom": -0.334, "structure_is_from": "the Materials Project"}, {"formula": "Fr", "share_of_atoms": 0.333}], "energy_above_that_mixture_meV_per_atom": -68}, "structure": {"origin_choice": 2, "cell": {"a": 4.19, "c": 9.556}, "sites": [["Fr", "2c", 0.25, 0.25, 0.3406], ["Ir", "2a", 0.75, 0.25, 0], ["Ge", "2c", 0.25, 0.25, 0.8657]], "relaxed_in": "r²SCAN+rVV10", "before_relaxation": {"source": "a guess, made by putting other elements into another crystal's structure, with its cell estimated from like compounds, by learned potentials and a fit to DFT's volumes", "space_group": "P4/nmm", "origin_choice": 2, "cell": {"a": 4.238, "c": 12.507}, "sites": [["Fr", "2c", 0.25, 0.25, 0.2658], ["Ir", "2a", 0.75, 0.25, 0], ["Ge", "2c", 0.25, 0.25, 0.8964]]}}, "notes_on_the_results": {"notes": ["The crystal's relaxation moved far from the starting structure.", "The crystal's strongest bonds, judged by their lengths, formed layers before its relaxation, and now form a three-dimensional network. A bond that joins them, Fr–Fr, has shortened from 6.58 to 4.25 Å.", "The formation energy is relative to bcc Fr (a calculated form, as the solid has never been made), fcc Ir and diamond Ge.", "No lower state came from starting with parallel spins.", "Its electrons could fill whole bands, but these overlap the next by at least 0.89 eV."]}, "run_times": {"relaxation_and_ground_state": ["The learned potential PET-MAD, first guess at the structure, which DFT may not use (6 atoms): 14 s on 4 vCPUs (AMD EPYC).", "Our DFT code, r²SCAN+rVV10 single point, 5 runs (6 atoms): from 15 s (196 k-points, light settings) to 48 s (196 k-points, spin-polarised, light settings) on 4 vCPUs (Intel Xeon), summing to 2.7 min.", "Our DFT code, r²SCAN+rVV10 relaxation, 2 runs (6 atoms): 19 s (576 k-points, 5 steps) and 2.0 min (243 k-points, 17 steps) on 16 vCPUs.", "Our DFT code, r²SCAN+rVV10 relaxation (6 atoms, 256 k-points, 7 steps): 94 s on 4 vCPUs (Intel Xeon).", "Our DFT code, r²SCAN+rVV10 single point with band energies (6 atoms, 256 k-points, bands at 144 k-points): 17 s on 16 vCPUs (Intel Xeon).", "Our DFT code, r²SCAN+rVV10 single point with density of states (6 atoms, 147 k-points, 1,176-point k-mesh for the density of states): 27 s on 4 vCPUs (Intel Xeon).", "Our DFT code, r²SCAN+rVV10+SOC single point with density of states (6 atoms, 147 k-points, 1,176-point k-mesh for the density of states): 83 s on 16 vCPUs (Intel Xeon).", "Together these used 83 vCPU-minutes."]}}